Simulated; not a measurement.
{"material": "Re(0001) on TiO₂(110) (rutile structure)", "family": "metal films on oxides and halides", "design": {"metal": "Re(0001)", "substrate": "TiO2(110)"}, "interface": "Re(0001) on TiO₂(110) (rutile structure)", "metal_structure": "hcp", "model": "A clean film on a clean face, at 0 K. It is strained to a common cell with at least six of its atoms to a layer, and never to a smaller one or a multiple of that, even where the two lattices match, so it usually meets the face at many different sites. The work of adhesion is the work to part them, or twice the metal's surface energy if that is less. The contact angle follows from it by the Young–Dupré equation.", "method": "r²SCAN+rVV10 with PAW, in the DFT code. The film was then moved to slabs of six and of seven layers, relaxed beforehand in the face's smallest cell. The work to part is the mean on those two, and the DFT structure and the distances are on seven layers. The ceramic's surface energy is the mean for slabs of six and of seven layers, which give 0.87 and 0.96 J/m², by r²SCAN+rVV10, with its own PAW datasets and a smooth cutoff centred on 540 eV. Those two had every atom free, 0.05 eV of smearing and a dipole correction. Each material's crystal, the ceramic's surface energy, the metal's and an insulator's band edges were calculated once beforehand, and aren't among this design's timed runs. The crystals and edges are from the DFT code, and a surface energy whose method isn't given above is from the DFT code.", "check_against_measurements": {"summary": "The work of adhesion was compared with published wetting, mostly read at second hand (Harding 1970, Ogino 1973, Li 1992, Gladkikh 2015, and others). Nearly all is of liquid drops, whose works were divided by 0.78, the median ratio of the liquids' measured tensions to the calculated surface energies. On 46 pairs, changes were 0.73 J/m² off, against 0.84 for predicting none, but changes of substrate alone were no better than predicting none, and Fe, Co and Ni on silica came out about 1 J/m² too low. So the least change is supported only for a change of metal. A single contact angle, fitted to all pairs, does better, at 0.60. Pairs that reacted in the laboratory were left out, though some are allowed here, such as Ti on MgO. The angle was not scored, and the height and the barrier are unchecked. Three pairs that were found later, on Y₂O₃ and BaTiO₃, were missed by 0.4 to 0.6 J/m², and leave those figures nearly as they are. Only 16 of the listed crystals were compared, so the rest are unchecked, as are films of Sb, Bi and compounds.", "properties": {"work of adhesion": {"bar": "missed, with an error in a change of 0.73 J/m² where at most 0.45 was allowed, and 73% of signs right where 80% were needed", "least_change_taken_as_resolved": "0.8 J/m²"}}, "failed": {"a work of adhesion's change between two substrates": "an error in a change of 0.68 J/m², against a bar of 0.45 and 0.60 for predicting no change"}}, "warnings": ["There is no Hubbard U, and no spin unless the metal is a magnet, so electrons that pass to the oxide's cations are poorly described."], "caution": "Some of these results are doubtful; see the notes after them.", "work_of_adhesion_J_per_m2": 1.16, "work_to_part_J_per_m2": 1.16, "work_to_part_before_sides_relax_J_per_m2": null, "work_to_part_by_PET_MAD_J_per_m2": null, "given_back_as_sides_relax_J_per_m2": null, "contact_angle_degrees": 130, "metal_surface_energy_J_per_m2": 3.21, "ceramic_surface_energy_mean_of_both_faces_J_per_m2": 0.91, "first_layer_above_highest_ceramic_atom_angstrom": 1.47, "first_layer_to_nearest_ceramic_atom": {"Re–O": {"least_angstrom": 2.0, "mean_angstrom": 2.55, "film_atoms": 12, "film_atoms_near_the_least": 7, "near_means_within_angstrom": 0.35}, "Re–Ti": {"least_angstrom": 3.0, "mean_angstrom": 3.41, "film_atoms": 12, "film_atoms_near_the_least": 4, "near_means_within_angstrom": 0.35}}, "in_the_top_angstrom_of_a_cell_of_the_bare_face": "1 O", "area_angstrom2": 76.5, "film_principal_strains": [-0.002, -0.026], "angle_as_laid_between_film_shortest_in_plane_bond_and_face_shortest_repeat_degrees": 23.7, "k_mesh": [4, 3, 1], "electron_barrier_with_HSE06_edges_eV": null, "ceramic_HSE06_gap_on_its_mesh_eV": 3.39, "barrier_range_over_the_middle_atoms_eV": null, "barrier_definition": "The bulk's HSE06 conduction edge, lined up on the electrostatic potential at the slab's middle atoms, less the slab's r²SCAN+rVV10 Fermi level. The range is the span of those atoms' line-ups. That span is between single sites of a thin, relaxed slab, and isn't the mean's error. In 173 test designs the innermost atoms alone moved the mean by at most about 0.25 eV.", "bulk_HSE06_and_r2SCAN_edges_seconds_on_16_CPUs": 7, "structure_relaxed_by_PET_MAD": {"cell_angstrom": [[-6.482, 2.952, 0.0], [-6.482, -8.855, 0.0], [0.0, 0.0, 28.483]], "elements": ["O", "O", "O", "O", "Ti", "Ti", "Ti", "Ti", "Ti", "Ti", "Ti", "Ti", "O", "O", "O", "O", "O", "O", "O", "O", "O", "O", "O", "O", "O", "O", "O", "O", "Ti", "Ti", "Ti", "Ti", "Ti", "Ti", "Ti", "Ti", "O", "O", "O", "O", "O", "O", "O", "O", "O", "O", "O", "O", "O", "O", "O", "O", "Ti", "Ti", "Ti", "Ti", "Ti", "Ti", "Ti", "Ti", "O", "O", "O", "O", "O", "O", "O", "O", "O", "O", "O", "O", "Re", "Re", "Re", "Re", "Re", "Re", "Re", "Re", "Re", "Re", "Re", "Re", "Re", "Re", "Re", "Re", "Re", "Re", "Re", "Re", "Re", "Re", "Re", "Re", "Re", "Re", "Re", "Re", "Re", "Re", "Re", "Re", "Re", "Re", "Re", "Re", "Re", "Re", "Re", "Re", "Re", "Re", "Re", "Re", "Re", "Re", "Re", "Re"], "positions_angstrom": [[-9.721, -5.894, 5.5], [-9.721, -2.942, 5.5], [-3.239, 0.01, 5.5], [-3.239, -2.942, 5.5], [-6.48, -5.902, 6.844], [-6.48, -2.95, 6.844], [-12.962, -5.902, 6.844], [-6.48, 0.002, 6.844], [-9.721, -4.412, 6.58], [-3.239, -4.412, 6.58], [-9.721, -7.364, 6.58], [-3.239, -1.46, 6.58], [-11.76, -4.42, 6.556], [-5.279, -4.42, 6.556], [-5.279, 1.484, 6.556], [-5.279, -1.468, 6.556], [-7.681, -4.42, 6.554], [-7.681, -1.468, 6.554], [-7.681, -7.371, 6.554], [-1.199, -1.468, 6.554], [-9.721, -5.902, 8.021], [-9.721, -2.95, 8.021], [-3.239, 0.001, 8.021], [-3.239, -2.95, 8.021], [-6.482, -5.902, 8.69], [-6.482, -2.95, 8.69], [-6.482, -8.854, 8.69], [-6.482, 0.002, 8.69], [-9.723, -5.904, 9.963], [-9.723, -2.952, 9.963], [-3.241, 0.0, 9.963], [-3.241, -2.952, 9.963], [-6.482, -4.428, 9.963], [-6.482, -1.476, 9.963], [-6.482, -7.38, 9.963], [-6.482, 1.476, 9.963], [-8.454, -4.428, 9.963], [-8.454, -1.476, 9.963], [-8.454, -7.38, 9.963], [-1.972, -1.476, 9.963], [-10.991, -4.428, 9.963], [-4.509, -4.428, 9.963], [-4.509, 1.476, 9.963], [-4.509, -1.476, 9.963], [-6.48, -5.9, 11.289], [-6.501, -2.967, 11.29], [-6.462, -8.843, 11.282], [-6.49, -0.006, 11.269], [-9.736, -5.792, 12.057], [-9.691, -3.05, 12.093], [-3.239, -0.047, 11.961], [-3.234, -2.915, 11.961], [-6.475, -5.907, 13.208], [-6.484, -2.946, 13.215], [-6.465, -8.872, 13.208], [-6.487, 0.001, 13.131], [-9.716, -4.44, 13.372], [-3.247, -4.36, 13.069], [-9.698, -7.418, 13.064], [-3.244, -1.462, 13.361], [-11.734, -4.384, 13.658], [-5.185, -4.446, 13.248], [-5.227, 1.472, 13.238], [-5.241, -1.502, 13.399], [-7.696, -4.469, 13.696], [-7.741, -1.495, 13.294], [-7.759, -7.367, 13.228], [-1.236, -1.453, 13.407], [-9.849, -6.045, 14.668], [-9.598, -2.846, 14.836], [-3.31, 0.093, 14.42], [-3.168, -3.033, 14.427], [-16.732, -6.142, 16.352], [-14.0, -6.417, 16.37], [-17.816, -3.652, 16.265], [-18.373, -8.333, 16.348], [-15.636, -8.598, 16.358], [-19.42, -5.893, 16.404], [-19.965, -10.561, 16.204], [-17.342, -10.807, 16.32], [-21.012, -8.096, 16.278], [-21.6, -12.746, 16.32], [-18.941, -13.048, 16.239], [-22.697, -10.354, 16.253], [-18.17, -6.815, 18.551], [-15.474, -7.048, 18.516], [-19.246, -4.336, 18.522], [-19.798, -9.028, 18.443], [-17.084, -9.268, 18.484], [-20.876, -6.573, 18.487], [-21.406, -11.226, 18.422], [-18.725, -11.482, 18.434], [-22.496, -8.772, 18.476], [-16.552, -4.591, 18.457], [-20.314, -13.685, 18.497], [-24.118, -10.986, 18.421], [-16.741, -6.15, 20.758], [-14.04, -6.396, 20.758], [-17.821, -3.69, 20.758], [-18.361, -8.364, 20.758], [-15.66, -8.61, 20.758], [-19.441, -5.904, 20.758], [-19.982, -10.578, 20.758], [-17.281, -10.824, 20.758], [-21.062, -8.118, 20.758], [-21.602, -12.792, 20.758], [-18.901, -13.038, 20.758], [-22.682, -10.332, 20.758], [-18.181, -6.806, 22.983], [-15.48, -7.052, 22.983], [-19.261, -4.346, 22.983], [-19.802, -9.02, 22.983], [-17.101, -9.266, 22.983], [-20.882, -6.56, 22.983], [-21.422, -11.234, 22.983], [-18.721, -11.48, 22.983], [-22.502, -8.774, 22.983], [-16.561, -4.592, 22.983], [-20.342, -13.694, 22.983], [-24.123, -10.988, 22.983]]}, "structure_relaxed_by_DFT": {"cell_angstrom": [[-6.482, 2.952, 0.0], [-6.482, -8.855, 0.0], [0.0, 0.0, 41.63]], "elements": ["O", "O", "O", "O", "Ti", "Ti", "Ti", "Ti", "Ti", "Ti", "Ti", "Ti", "O", "O", "O", "O", "O", "O", "O", "O", "O", "O", "O", "O", "O", "O", "O", "O", "Ti", "Ti", "Ti", "Ti", "Ti", "Ti", "Ti", "Ti", "O", "O", "O", "O", "O", "O", "O", "O", "O", "O", "O", "O", "O", "O", "O", "O", "Ti", "Ti", "Ti", "Ti", "Ti", "Ti", "Ti", "Ti", "O", "O", "O", "O", "O", "O", "O", "O", "O", "O", "O", "O", "O", "O", "O", "O", "Ti", "Ti", "Ti", "Ti", "Ti", "Ti", "Ti", "Ti", "O", "O", "O", "O", "O", "O", "O", "O", "O", "O", "O", "O", "O", "O", "O", "O", "Ti", "Ti", "Ti", "Ti", "Ti", "Ti", "Ti", "Ti", "O", "O", "O", "O", "O", "O", "O", "O", "O", "O", "O", "O", "O", "O", "O", "O", "Ti", "Ti", "Ti", "Ti", "Ti", "Ti", "Ti", "Ti", "O", "O", "O", "O", "O", "O", "O", "O", "O", "O", "O", "O", "O", "O", "O", "O", "Ti", "Ti", "Ti", "Ti", "Ti", "Ti", "Ti", "Ti", "O", "O", "O", "O", "O", "O", "O", "O", "O", "O", "O", "O", "Re", "Re", "Re", "Re", "Re", "Re", "Re", "Re", "Re", "Re", "Re", "Re", "Re", "Re", "Re", "Re", "Re", "Re", "Re", "Re", "Re", "Re", "Re", "Re", "Re", "Re", "Re", "Re", "Re", "Re", "Re", "Re", "Re", "Re", "Re", "Re", "Re", "Re", "Re", "Re", "Re", "Re", "Re", "Re", "Re", "Re", "Re", "Re"], "positions_angstrom": [[-9.647, -5.946, 5.473], [-9.647, -2.995, 5.473], [-3.165, -0.043, 5.473], [-9.647, -0.043, 5.473], [-6.403, -5.946, 6.981], [-6.403, -2.994, 6.98], [0.079, -0.042, 6.98], [-6.403, -0.042, 6.98], [-9.642, -4.471, 6.532], [-9.642, -1.519, 6.532], [-3.16, 1.433, 6.532], [-9.642, 1.433, 6.532], [-11.666, -4.47, 6.643], [-11.666, -1.518, 6.643], [-5.184, 1.433, 6.643], [-11.666, 1.433, 6.643], [-7.626, -4.47, 6.64], [-7.626, -1.518, 6.64], [-1.145, 1.433, 6.64], [-7.626, 1.433, 6.64], [-9.646, -5.946, 8.022], [-9.646, -2.994, 8.022], [-3.164, -0.042, 8.022], [-9.646, -0.042, 8.022], [-6.438, -5.935, 21.84], [-6.436, -2.994, 21.836], [0.044, -0.023, 21.835], [-6.438, -0.034, 21.834], [-9.678, -5.926, 22.99], [-9.678, -2.994, 22.997], [-3.196, -0.042, 23.025], [-9.679, -0.022, 23.003], [-6.434, -4.465, 23.054], [-6.446, -1.519, 23.026], [0.04, 1.448, 23.051], [-6.432, 1.454, 23.028], [-8.401, -4.462, 23.113], [-8.405, -1.519, 23.14], [-1.926, 1.458, 23.141], [-8.397, 1.444, 23.08], [-10.958, -4.454, 23.11], [-10.949, -1.519, 23.142], [-4.473, 1.453, 23.136], [-10.962, 1.442, 23.08], [-6.435, -5.93, 24.428], [-6.45, -3.0, 24.417], [0.044, -0.017, 24.408], [-6.45, -0.038, 24.4], [-9.689, -5.822, 25.138], [-9.671, -3.079, 25.187], [-3.192, -0.094, 25.042], [-9.682, 0.035, 25.04], [-6.437, -5.933, 26.268], [-6.46, -2.979, 26.255], [0.041, -0.033, 26.248], [-6.427, -0.035, 26.211], [-9.685, -4.496, 26.424], [-9.689, -1.415, 26.116], [-3.196, 1.38, 26.128], [-9.669, 1.454, 26.531], [-11.684, -4.425, 26.658], [-11.644, -1.517, 26.411], [-5.197, 1.458, 26.323], [-11.687, 1.408, 26.509], [-7.69, -4.489, 26.687], [-7.702, -1.527, 26.394], [-1.236, 1.463, 26.364], [-7.688, 1.48, 26.52], [-9.808, -6.039, 27.79], [-9.583, -2.883, 27.99], [-3.324, 0.125, 27.512], [-9.605, -0.167, 27.515], [-3.188, -5.941, 18.57], [-3.187, -2.986, 18.566], [3.292, -0.033, 18.57], [-3.189, -0.037, 18.566], [-6.429, -5.94, 19.813], [-6.429, -2.989, 19.802], [0.055, -0.035, 19.802], [-6.43, -0.036, 19.803], [-3.189, -4.454, 19.76], [-3.188, -1.507, 19.779], [3.294, 1.44, 19.755], [-3.186, 1.429, 19.767], [-5.162, -4.465, 19.85], [-5.162, -1.512, 19.854], [1.32, 1.442, 19.854], [-5.163, 1.442, 19.852], [-7.697, -4.463, 19.846], [-7.695, -1.513, 19.845], [-1.214, 1.443, 19.843], [-7.696, 1.441, 19.847], [-3.188, -5.937, 21.13], [-3.189, -2.995, 21.112], [3.291, -0.034, 21.124], [-3.188, -0.026, 21.114], [0.062, -5.942, 15.313], [0.062, -2.99, 15.312], [6.543, -0.038, 15.313], [0.061, -0.038, 15.312], [-3.178, -5.942, 16.456], [-3.179, -2.99, 16.46], [3.303, -0.039, 16.459], [-3.178, -0.039, 16.459], [0.062, -4.466, 16.597], [0.062, -1.514, 16.597], [6.544, 1.436, 16.602], [0.063, 1.44, 16.602], [-1.906, -4.466, 16.58], [-1.906, -1.514, 16.579], [4.576, 1.438, 16.58], [-1.907, 1.438, 16.581], [-4.451, -4.466, 16.574], [-4.451, -1.514, 16.572], [2.03, 1.438, 16.573], [-4.451, 1.438, 16.573], [0.063, -5.941, 17.868], [0.062, -2.989, 17.867], [6.544, -0.037, 17.869], [0.062, -0.038, 17.867], [3.31, -5.944, 12.03], [3.31, -2.992, 12.03], [9.791, -0.04, 12.03], [3.31, -0.04, 12.03], [0.069, -5.944, 13.4], [0.069, -2.992, 13.397], [6.551, -0.041, 13.4], [0.069, -0.04, 13.4], [3.31, -4.468, 13.209], [3.31, -1.516, 13.208], [9.792, 1.437, 13.207], [3.31, 1.435, 13.207], [1.332, -4.468, 13.318], [1.332, -1.516, 13.318], [7.814, 1.436, 13.318], [1.332, 1.436, 13.318], [-1.194, -4.468, 13.312], [-1.194, -1.516, 13.312], [5.288, 1.436, 13.312], [-1.194, 1.436, 13.312], [3.31, -5.944, 14.583], [3.31, -2.991, 14.583], [9.792, -0.04, 14.583], [3.31, -0.039, 14.583], [6.556, -5.945, 8.774], [6.556, -2.994, 8.774], [13.038, -0.042, 8.774], [6.556, -0.042, 8.774], [3.314, -5.945, 9.843], [3.314, -2.994, 9.843], [9.796, -0.042, 9.843], [3.314, -0.042, 9.843], [6.555, -4.469, 10.165], [6.555, -1.517, 10.166], [13.037, 1.434, 10.165], [6.555, 1.435, 10.166], [4.6, -4.469, 10.024], [4.6, -1.517, 10.025], [11.082, 1.434, 10.024], [4.6, 1.434, 10.024], [2.03, -4.469, 10.021], [2.03, -1.517, 10.021], [8.512, 1.434, 10.021], [2.03, 1.434, 10.021], [6.556, -5.945, 11.339], [6.556, -2.993, 11.339], [13.038, -0.041, 11.339], [6.556, -0.041, 11.339], [-16.734, -6.171, 29.425], [-14.006, -6.435, 29.531], [-17.805, -3.666, 29.421], [-18.355, -8.35, 29.535], [-15.627, -8.637, 29.436], [-19.418, -5.909, 29.553], [-19.943, -10.579, 29.437], [-17.333, -10.836, 29.445], [-21.007, -8.123, 29.409], [-21.601, -12.769, 29.481], [-18.955, -13.069, 29.446], [-22.693, -10.402, 29.419], [-18.168, -6.821, 31.641], [-15.476, -7.066, 31.608], [-19.246, -4.352, 31.616], [-19.801, -9.037, 31.582], [-17.073, -9.282, 31.579], [-20.874, -6.58, 31.598], [-21.405, -11.244, 31.553], [-18.712, -11.496, 31.57], [-22.49, -8.78, 31.544], [-16.553, -4.621, 31.554], [-20.314, -13.7, 31.614], [-24.107, -10.994, 31.55], [-16.745, -6.157, 33.901], [-14.044, -6.403, 33.901], [-17.826, -3.697, 33.901], [-18.366, -8.37, 33.901], [-15.665, -8.616, 33.901], [-19.446, -5.911, 33.901], [-19.986, -10.584, 33.901], [-17.285, -10.83, 33.901], [-21.066, -8.124, 33.901], [-21.607, -12.798, 33.901], [-18.906, -13.044, 33.901], [-22.687, -10.338, 33.901], [-18.186, -6.813, 36.126], [-15.485, -7.059, 36.126], [-19.266, -4.353, 36.126], [-19.806, -9.026, 36.126], [-17.105, -9.272, 36.126], [-20.886, -6.567, 36.126], [-21.426, -11.24, 36.126], [-18.726, -11.486, 36.126], [-22.507, -8.78, 36.126], [-16.565, -4.599, 36.126], [-20.346, -13.7, 36.126], [-24.127, -10.994, 36.126]]}, "notes_on_the_results": {"warnings": ["The ceramic's top, from which the height is taken, is at its highest O, and 0.44 Å above the bare face's. Of the atoms in its outer 1 Å, 4 of 6 O have risen by 0.24 to 0.44 Å. The rest have kept their heights within 0.1 Å.", "The energies of rutile's (110) slabs swing between odd and even numbers of layers. The work to part is 1.08 J/m² on six layers and 1.24 on seven, and thicker slabs weren't tried under this film."], "why_null": "work_to_part_before_sides_relax_J_per_m2, work_to_part_by_PET_MAD_J_per_m2 and given_back_as_sides_relax_J_per_m2 weren't calculated for the slabs that give the work to part. Values of electron_barrier_with_HSE06_edges_eV and barrier_range_over_the_middle_atoms_eV that aren't known to be sound are left out."}, "run_times": ["search of a film's placings with PET-MAD (120 atoms): 115 s on 16 vCPUs (AMD EPYC).", "r²SCAN+rVV10 relaxation of a slab, 5 runs (48 to 120 atoms): 61 to 462 s each on 16 vCPUs (AMD EPYC, Intel Xeon).", "r²SCAN+rVV10 relaxation of a joined cell, 2 runs (192 to 216 atoms): 554 to 1,085 s each on 32 vCPUs (AMD EPYC, Intel Xeon).", "r²SCAN+rVV10 relaxation of a bare slab, 2 runs (144 atoms): 132 to 729 s each on 16 vCPUs (Intel Xeon).", "r²SCAN+rVV10 relaxation of a bare film in the DFT code, 4 runs (48 atoms): 60 to 137 s each on 16 vCPUs (AMD EPYC, Intel Xeon).", "r²SCAN+rVV10 relaxation of a bare slab, 2 runs (168 atoms): 416 to 1,211 s each on 32 vCPUs (Intel Xeon)."]}